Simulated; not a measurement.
{"formula": "Na7US6", "space_group": "R3", "property": "band gap", "method": {"name": "HSE06, without phonons or spin–orbit coupling", "program": "dft", "known_error": "We have no test on such magnets, and in our tests on four magnetic dioxides of actinides HSE06 missed the measured gap by 0.3 eV on average."}, "notes": ["Whether the gap is direct is judged in the zone of the magnetic cell, which is twice as large as the crystal's primitive cell and folds its bands.", "Spin–orbit coupling, which is left out, splits a partly filled f shell, and may change this gap markedly.", "The remaining notes are on the crystal's structure and ground state.", "A partly filled 5f shell has several states in r²SCAN, and a calculation can end in one that is up to 0.1 eV per atom above the lowest, with another gap and another ranking of the magnetic orders.", "The ground state's moments on uranium are the spins alone, without the orbital moments that spin–orbit coupling brings. The real moments on uranium, and their order, may be quite different, or they may vanish.", "r²SCAN puts the filled 5f levels of uranium too high and the empty ones too low, so the real gap may be much wider than r²SCAN's.", "r²SCAN can choose the wrong magnetic order, or give one to a crystal that really has none."], "values": {"band_gap_eV": 2.71, "gap_type": "direct", "least_direct_gap_eV": 2.71, "band_gap_with_spin_orbit_eV": null}, "structure": {"cell": {"a": 7.842, "c": 18.93}, "sites": [["Na", "3a", 0, 0, 0], ["Na", "9b", 0.0098, 0.3879, 0.4502], ["Na", "9b", 0.0163, 0.7361, 0.5697], ["U", "3a", 0, 0, 0.3423], ["S", "9b", 0.055, 0.6711, 0.0861], ["S", "9b", 0.0647, 0.3621, 0.9324]], "relaxed_in": "r²SCAN", "starting_structure": "a calculated one from the Alexandria database"}, "ground_state": {"method": "r²SCAN", "program": "dft", "energy_above_hull_meV_per_atom": 51, "band_gap_eV": 1.48, "band_gap_with_spin_orbit_eV": 1.23, "magnetic_order": "antiferromagnetic"}, "notes_on_the_results": {"notes": ["HSE06 with spin–orbit coupling isn't set up here for magnets. The change that the coupling makes in r²SCAN would leave a gap of 2.46 eV, but what it does to this partly filled shell there needn't hold in HSE06.", "The remaining notes are on the crystal's structure and ground state.", "The spins lie 7.8 Å or more apart and hardly couple, so they would be paramagnetic at all but the lowest temperatures."]}, "run_times": {"this_property": ["HSE06 single point with band energies (28 atoms, 16 k-points, bands at 3 k-points, spin-polarised): 12 min on 16 vCPUs (Intel Xeon).", "HSE06 single point with band energies (28 atoms, 16 k-points, bands at 3 k-points, spin-polarised): 4.9 min on 32 vCPUs (Intel Xeon).", "PBEsol+U single point, 2 runs (28 atoms, 4 k-points, spin-polarised): 18 to 21 s each on 4 vCPUs (Intel Xeon).", "PBEsol+U search for the lowest filling of the orbitals (28 atoms, 4 k-points, spin-polarised, light settings): 24 s on 4 vCPUs (Intel Xeon).", "Together these used 5.8 vCPU-hours."]}}